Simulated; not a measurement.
{"formula": "Pd3P2S8", "space_group": "P-3m1", "property": "the gap in a hybrid that is tuned to an exact condition in this crystal", "method": {"name": "an optimally tuned hybrid, starting from the crystal as relaxed in r²SCAN+rVV10", "program": "Our DFT code; Quantum ESPRESSO 7.5 and the patched development version 8.0dev_s227 for the tuning; Wannier90 4.0.3", "run_in": "an optimally tuned hybrid with spin–orbit coupling", "in_general": "It is a PBE-based variant of Wing et al.'s hybrid (arXiv:2012.03278). Exact exchange has a share 1/ε∞ at long range. At short range it is tuned until removing an electron from a valence Wannier function costs its level's depth. Elements beyond Ni bring spin–orbit coupling. On 16 simple solids' measured cells, ours missed measured gaps by 0.13 eV on average, 0.4 at worst, allowing for omitted zero-point motion. Quantum ESPRESSO gives the energies, Wannier90 the function, pydefect the images' term and our DFT code the bands. Our own scripts find the share and the function's level and spread, and take spin–orbit coupling and off-mesh edges from a simpler hybrid.", "caveats": ["With r²SCAN's permittivity in place of a hybrid's, this version's gaps lay 0.1 eV under the published method's on average in 16 solids, and 0.3 eV under at most."]}, "notes": ["The crystal as relaxed in r²SCAN+rVV10 was calculated, with no atom moved, in a hybrid based on PBE whose share of exact exchange changes smoothly with the distance between electrons, from one value to another, and is half-way at 1.3 Å. That distance, set by a range parameter of 0.2 per bohr, is held fixed. Quantum ESPRESSO and Wannier90 tuned the share, and our DFT code gave the bands."], "caution": "Some of these results are doubtful; see the notes after them.", "structure": {"cell": {"a": 6.882, "c": 7.242}, "sites": [["Pd", "3e", 0.5, 0, 0], ["P", "2d", "1/3", "2/3", 0.3333], ["S", "2d", "1/3", "2/3", 0.5972], ["S", "6i", 0.1794, 0.8206, 0.1872]], "relaxed_in": "r²SCAN+rVV10", "starting_structure": "a measured one from the Crystallography Open Database"}, "values": {"band_gap_by_the_optimally_tuned_hybrid_in_eV": 3.11, "excess_of_the_least_direct_gap_over_the_band_gap_by_the_optimally_tuned_hybrid_in_eV": 0.27, "tuned_share_of_exact_exchange_at_short_range_in_%": 32.6, "spread_of_the_Wannier_function_that_it's_tuned_on_in_Å²": 2.07}, "notes_on_the_results": {"notes": ["At long range the share is 15.5%, the inverse of the electronic permittivity, which by perturbation theory in r²SCAN is 6.45, the mean of the principal values 6.36, 6.36 and 6.62.", "The share at short range was tuned on a Wannier function of the topmost isolated valence bands (34 per formula unit). Of the functions nearest to S, which make up 67% of the levels near the valence top, it had the highest mean level in a first trial. Its centre is at S, and its spread is 2.07 Å². The functions nearest to Pd make up 32%, and tuning on one of them could move the gap by a few tenths of an eV or more.", "In exact theory, taking an electron out of the highest filled level costs just that level's depth. A solid's bands are too spread out to show whether a hybrid obeys this, so it is asked of the function. In a cell of 39 atoms, with 0.33 eV added for the hole's periodic images, taking the electron out cost 0.13 eV more than the depth at a share of 26%, and 0.01 eV more than the depth at a share of 32%. A straight line through those gives the tuned share, 32.6%. An error of a tenth in the images' term would move that by 1.7 points.", "Band gap in the tuned hybrid, with spin–orbit coupling: 3.11 eV, indirect, from A to K. The least direct gap is 3.38 eV, at K. Without the coupling the band gap is 3.16 eV. The change that the coupling makes was found on a coarser k-mesh."]}, "run_times": {"this_calculation": ["Our DFT code, r²SCAN DFPT permittivity and Born charges with their ground state (13 atoms, 4×4×4 k-mesh, 4×4×4 k-mesh for the density and further k-points of its own for the field's response): 11 s on 16 vCPUs (AMD EPYC).", "pydefect, image-charge correction: 2 s on 4 vCPUs (AMD EPYC).", "Our DFT code, PBE-based global hybrid single point with band energies, 2 runs (13 atoms): 28 s (48 k-points, bands at 1 k-point) and 36 s (36 k-points, bands at 4 k-points) on 16 vCPUs (AMD EPYC).", "Our DFT code, range-separated hybrid single point, 2 runs (13 atoms): 27 s (48 k-points) and 29 s (36 k-points) on 16 vCPUs (AMD EPYC).", "Our DFT code, r²SCAN+SOC single point with band energies (13 atoms, 3×3×3 k-mesh, with a search for the band edges over many further k-points): 6 s on 16 vCPUs (AMD EPYC).", "Our DFT code, PBE-based global hybrid+SOC single point with band energies (13 atoms, 36 k-points, bands at 1 k-point): 61 s on 32 vCPUs (AMD EPYC)."]}}